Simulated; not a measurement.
{"formula": "Ba2YAlSe5", "space_group": "P-1", "property": "point defect", "of": {"defect": "K on Ba's site", "site": ["Ba", "2i", 0.1308, 0.4759, 0.2893]}, "method": {"name": "HSE06 supercell at one k-point, with the atoms held where r²SCAN+rVV10 left them after a search in PBEsol, and corrected for its size", "program": "VASP 6.6.1, with our DFT code for the band gap and the permittivities, and pydefect 0.10.1 for the correction", "known_error": "Only two deep acceptors' levels were checked, which were 0.06 and 0.13 eV deeper than measured; it binds localised holes less deeply than our study in r²SCAN, by up to 2 eV in the widest gaps."}, "notes": ["Charges from +1 to −1 were calculated, in a supercell of 54 atoms whose images lie 10.6 Å apart. There, at one mean-value k-point, away from Γ, VASP relaxed eleven defect structures with PBEsol, and then, with r²SCAN+rVV10, the best at each charge that the defect held. A relaxation stops, often at its first step in the second functional, once it is predicted to gain under 4 meV more in the first or 8 meV in the second, and that gain is counted. One that runs out of steps may have up to 50 meV left. The size correction (after Kumagai and Oba) uses a static permittivity of 11.5 to 12.5 by axis. Of two sites it is on the one that is lowest at a charge of −1, by 0.00 eV in PBEsol. Its other charges were started only there, and on another site its levels may differ.", "Only the nearest neighbours are listed, so longer bonds may be left out.", "The remaining notes are on the crystal's structure and ground state.", "The gap in r²SCAN+rVV10 is typically 20 to 30% too narrow, by our tests."], "caution": "Some of these results are doubtful; see the notes after them.", "structure": {"cell": {"a": 7.293, "b": 8.683, "c": 9.424, "alpha": 103.57, "beta": 102.9, "gamma": 107.46}, "sites": [["Ba", "2i", 0.1308, 0.4759, 0.2893], ["Ba", "2i", 0.1627, 0.991, 0.2951], ["Y", "2i", 0.4977, 0.2295, 0.998], ["Al", "2i", 0.3044, 0.3717, 0.6899], ["Se", "2i", 0.008, 0.7582, 0.5057], ["Se", "2i", 0.2037, 0.9108, 0.9453], ["Se", "2i", 0.2117, 0.4076, 0.9252], ["Se", "2i", 0.4815, 0.6499, 0.6876], ["Se", "2i", 0.488, 0.1866, 0.6852]], "relaxed_in": "r²SCAN+rVV10", "starting_structure": "a guess, made by putting other elements into another crystal's structure, and relaxing or resizing it with learned potentials"}, "values": {"host_band_gap_eV": 2.53, "stable_charges": [0, -1], "further_charges_may_be_stable": true, "transition_levels": [{"charges": "0/-1", "above_valence_band_eV": null, "below_conduction_band_eV": null}]}, "ground_state": {"method": "r²SCAN+rVV10", "program": "our DFT code", "energy_above_hull_meV_per_atom": 0, "magnetic_order": "none"}, "notes_on_the_results": {"notes": ["VASP then ran HSE06 on three of the defect's structures and on the perfect cell, with the atoms held. Those are the states that were stable in r²SCAN or might become so, and the hybrid hasn't tested any other charge. The valence-band top is the perfect cell's highest level, moved by r²SCAN's step from its k-point to the true top, and the gap of 2.5 eV is HSE06's by our DFT code.", "As the Fermi level rises through the gap, the defect's charge goes from 0 to −1. (0/−1) isn't settled: at a charge of 0, the study in r²SCAN, with self-interaction taken out, traps its hole, and the hybrid binds it less than that study does, and by under 0.6 eV if at all, on a structure from that study. It isn't known whether the defect can turn positive.", "Counting from the valence-band top, the study from r²SCAN+rVV10's energies, in the same gap, has (0/−1) at 0.42 eV. That study's energy at a charge of 0 isn't plain r²SCAN's, whose self-interaction tends to spread a carrier. The trapped hole's energy is taken from its orbital, as calculated in the same structure without that carrier.", "At a charge of −1, it has 8 Se at 3.24 to 3.70 Å and 2 Al at 3.83 Å, where Ba had 8 Se at 3.22 to 3.69 Å and 2 Al at 3.81 to 3.87 Å.", "With self-interaction taken out, the study in r²SCAN traps a hole 0.42 eV from the valence-band top, at a charge of 0. Methods can differ by half an eV or more on such a carrier, even on one structure.", "These further numbers aren't settled. A state at a charge of 0 isn't counted, since a carrier is bound less than in r²SCAN with its self-interaction taken out. If it is counted, then by HSE06's own states, at 0 and −1, (0/−1) lies 0.10 eV above the valence-band top. The energy of so spread a hole depends on the cell. At its one k-point, the perfect crystal's highest filled level lies 0.18 eV below the valence-band top, and the hole gains up to 0.08 eV by exchange with itself.", "No starting structure put a second hole into the first one's distortion, so a state with two may lie lower than any here, which would deepen its level or add one.", "HSE06 often makes so wide a gap too narrow, by a few tenths of an eV or, in the widest, by over 2 eV, so levels may lie further from one edge or both than is given, and one just inside the true gap may be missed."]}, "run_times": {"this_property": ["Our DFT code, r²SCAN single point (18 atoms, 24 k-points): 19 s on 4 vCPUs (AMD EPYC).", "Our DFT code, r²SCAN single point (18 atoms, 80 k-points): 17 s on 16 vCPUs (AMD EPYC).", "Our DFT code, r²SCAN single point with band energies, 3 runs (18 atoms, 24 k-points): from 10 s (bands at 14 k-points) to 22 s (bands at 93 k-points) on 16 vCPUs (AMD EPYC), summing to 44 s.", "Our DFT code, HSE06 single point with band energies (18 atoms, 24 k-points, bands at 1 k-point): 3.9 min on 32 vCPUs (Intel Xeon).", "Our DFT code, r²SCAN single point with band energies (18 atoms, 36 k-points, bands at 4 k-points): 8 s on 16 vCPUs (AMD EPYC).", "Our DFT code, r²SCAN DFPT Γ-point phonons, permittivity and Born charges with their ground state (18 atoms, 36 k-points, further k-points of its own for the field's response): 94 s on 16 vCPUs (AMD EPYC).", "pydefect, finite-size charge corrections, 20 runs: 2 to 4 s each on 4 vCPUs, summing to 52 s.", "Its runs, timed or not, include those on the perfect crystal, and the semilocal search for the defect's structures."]}}